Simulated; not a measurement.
{"formula": "CuGaSe2", "space_group": "I-42d", "property": "the gap in a hybrid made for molecules, with unscreened exchange at long range", "method": {"name": "a long-range corrected hybrid, starting from the crystal as relaxed in r²SCAN", "program": "dft", "settings": {"hybrid": "LC-wPBE"}, "run_in": "LC-ωPBE", "as_run": ["The DFT code calculated the crystal as relaxed in r²SCAN, with no atom moved, in LC-ωPBE, which has no exact exchange at short range and 100% at long range, on PBE."], "in_general": "CAM-B3LYP (Yanai et al., 2004) and LC-ωPBE (Vydrov and Scuseria, 2006) lack a crystal's screening. Spin–orbit coupling and zero-point motion are left out. Allowing for those, in our tests CAM-B3LYP's gaps were 1 to 3 eV too wide in semiconductors and main-group oxides, and LC-ωPBE's 4 to 5, reaching 5 and 7 with partly filled d shells. CAM-B3LYP was within about 1 eV in alkali halides and alkaline-earth fluorides. The DFT code gives the levels and the moments. Our own scripts find the band edges, taking levels between the k-mesh's points from a like hybrid of shorter range."}, "notes": ["The DFT code calculated the crystal as relaxed in r²SCAN, with no atom moved, in LC-ωPBE, which has no exact exchange at short range and 100% at long range, on PBE."], "values": {"band_gap_by_LC-ωPBE_in_eV": 5.81}, "structure": {"cell": {"a": 5.608, "c": 11.097}, "sites": [["Cu", "4a", 0, 0, 0], ["Ga", "4b", 0, 0, 0.5], ["Se", "8d", 0.2464, 0.25, 0.125]], "relaxed_in": "r²SCAN", "starting_structure": "a measured one from the Crystallography Open Database"}, "notes_on_the_results": {"notes": ["Band gap (LC-ωPBE): 5.81 eV, direct, at Γ. r²SCAN's own gap is 0.57 eV, and direct."]}, "run_times": {"this_calculation": ["LC-ωPBE single point (8 atoms, 5×5×5 k-mesh): 50 s on 16 vCPUs (AMD EPYC).", "The DFT code, double-range-separated hybrid single point with band energies (8 atoms, 5×5×5 k-mesh, bands at 1 k-point): 66 s on 16 vCPUs (Intel Xeon).", "Together these used 31 vCPU-minutes."]}}